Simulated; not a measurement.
{"property": "how strain changes a point defect's energies", "host": "B2 NiAl", "formula": "NiAl", "defect": "Ti on a site of Ni", "symbol": "Ti_Ni", "method": "Plane-wave PAW DFT, in a supercell of 128 sites with 6×6×6 k-points, Methfessel–Paxton smearing of 0.2 eV and the defect's own symmetry, at 0 K and without vibrations, dispersion or spin–orbit coupling. It started on that site and was rattled and relaxed, and no other site was searched. PBEsol relaxed the atoms to 0.005 eV/Å without strain, and to 0.01 at each strain of the series. r²SCAN and RPBE each moved the atoms again, without strain. Each method has its own lattice and elastic constants, and its cutoff's middle is 390 eV in PBEsol, 570 eV in r²SCAN and 390 eV in RPBE. Each relaxed cell was searched for lower electronic states of that symmetry. A strained one starts from the unstrained structure and magnetic order, so another form may come lower under strain. Dipoles come from the stress less the perfect supercell's, averaged over the defect's own symmetry.", "known_error": "On about 4×4×4 k-points the main method (PBEsol, or RPBE in Fe, Co and Ni) missed 63 measured volumes of solutes and vacancies in elemental metals by just over 25% of their mean size on average, with every clear sign right, which narrowly fails a mark that was set beforehand. It was worst in iron and for both vacancies that were checked, whose contractions came out about twice the measured ones. No compound was checked. The series' departures from straight lines depend on the k-mesh, and are unsure.", "definitions": "Strain and stress are positive in tension. The conventional cell's a lies along x and its b in the plane of x and y, and tensors are listed as xx, yy, zz, yz, xz and xy. The elastic dipole is minus the formation energy's slope in the strain, with the atoms' chemical potentials fixed. The relaxation volume is that energy's slope in the pressure, where 1 Å³ is 6.24 meV/GPa. It's the crystal's change of volume at a fixed number of sites. An atom's listed neighbours are only its nearest, and may leave out bonds that are over about a tenth longer. Under biaxial strain the crystal is a film on the named plane with a free face, and under uniaxial stress a bar along the named direction with free sides, both by linear elasticity.", "notes": [], "host_crystal": {"space_group": "Pm-3m", "a_b_c_Å": {"PBEsol": [2.862, 2.862, 2.862], "r²SCAN": [2.864, 2.864, 2.864], "RPBE": [2.916, 2.916, 2.916]}, "volume_per_atom_Å3": {"PBEsol": 11.72, "r²SCAN": 11.74, "RPBE": 12.4}, "bulk_modulus_GPa": {"PBEsol": 173, "r²SCAN": 176, "RPBE": 149}, "elastic_constants_in_PBEsol_GPa": {"C11": 225, "C12": 147, "C44": 128}}, "structure_in_PBEsol": {"point_group_within_0.04_Å": "m-3m", "in_words": "One Ti has 8 Al at 2.60 Å and 6 Ni at 2.82 Å, and lies on a site of Ni, which in the perfect crystal has 8 neighbours at a mean 2.48 Å.", "nearest_atoms_Å": ["Ti 0.00 0.00 0.00", "Al 1.50 1.50 1.50", "Al -1.50 1.50 1.50", "Al 1.50 1.50 -1.50", "Al -1.50 1.50 -1.50", "Al -1.50 -1.50 1.50", "Al 1.50 -1.50 1.50", "Al -1.50 -1.50 -1.50", "Al 1.50 -1.50 -1.50", "Ni 0.00 0.00 2.82", "Ni 2.82 0.00 0.00", "Ni -2.82 0.00 0.00", "Ni 0.00 0.00 -2.82", "Ni 0.00 2.82 0.00", "Ni 0.00 -2.82 0.00"]}, "change_in_the_cell's_moment_μB": {"PBEsol": 0.0, "r²SCAN": 1.5, "RPBE": 0.0}, "guest's_moment_μB": {"PBEsol": 0.0, "r²SCAN": 0.9, "RPBE": 0.0}, "Bader_charges_and_volumes_in_PBEsol": "Ti +0.73 e and 11.4 Å³; the perfect host's Al +1.74 e and 6.2 Å³; the perfect host's Ni -1.74 e and 17.2 Å³", "elastic_dipole_eV": {"PBEsol": [9.9, 9.9, 9.9, 0.0, 0.0, 0.0], "r²SCAN": [10.6, 10.6, 10.6, 0.0, 0.0, 0.0], "RPBE": [9.2, 9.2, 9.2, 0.0, 0.0, 0.0]}, "relaxation_volume_Å3": {"PBEsol": 9.2, "r²SCAN": 9.7, "RPBE": 9.8}, "slopes_of_the_formation_energy": {"meV_per_%_of_biaxial_strain": {"(0 0 1)": {"PBEsol": -69, "r²SCAN": -77, "RPBE": -63}}, "meV_per_%_of_strain_under_uniaxial_stress": {"[1 0 0]": {"PBEsol": -21, "r²SCAN": -23, "RPBE": -19}}}, "agreement_of_the_methods": "Each of the defect's volumes and slopes has 3 methods. Of the 3 that aren't close to zero, they agree on every sign, and their range is a median 18% of the largest size.", "series_in_PBEsol": {"hydrostatic_pressure": {"volume_change_%": [-1.5, 0.0, 1.5], "pressure_GPa": [2.68, 0.0, -2.5], "defect": {"change_in_formation_energy_meV": [151, 0, -147], "mean_distance_from_Ti_to_its_8_nearest_Al_Å": [2.588, 2.602, 2.616]}}, "biaxial_strain_on_(0 0 1)": {"strain_%": [-2.0, -1.0, 0.0, 1.0, 2.0], "stress_GPa": [-3.42, -1.75, 0.0, 1.86, 3.87], "volume_change_per_unit_strain": 0.69, "defect": {"change_in_formation_energy_meV": [54, 46, 0, -91, -219], "mean_distance_from_Ti_to_its_8_nearest_Al_Å": [2.593, 2.596, 2.602, 2.611, 2.619]}}, "uniaxial_stress_along_[1 0 0]": {"strain_%": [-1.0, 0.0, 1.0], "stress_GPa": [-1.16, 0.0, 1.02], "volume_change_per_unit_strain": 0.21, "defect": {"change_in_formation_energy_meV": [12, 0, -29], "mean_distance_from_Ti_to_its_8_nearest_Al_Å": [2.601, 2.602, 2.605]}}}, "run_times": ["PBEsol relaxation, in the DFT code (128 atoms): 27 s on 32 vCPUs (AMD EPYC).", "PBEsol relaxation and search for lower states of the perfect supercell, in the DFT code (128 atoms): 56 s on 32 vCPUs (AMD EPYC).", "PBEsol relaxation and search for lower states, in the DFT code (128 atoms): 115 s on 32 vCPUs (AMD EPYC).", "PBEsol relaxations and searches for lower states under strain of the perfect supercell, in the DFT code, 3 runs (128 atoms): 116 to 393 s each on 32 vCPUs (AMD EPYC).", "PBEsol relaxations and searches for lower states under strain, in the DFT code, 3 runs (128 atoms): 186 to 1,176 s each on 32 vCPUs (AMD EPYC).", "r²SCAN relaxation and search for lower states of the perfect supercell, in the DFT code (128 atoms): 123 s on 32 vCPUs (AMD EPYC).", "r²SCAN relaxation and search for lower states, in the DFT code (128 atoms): 380 s on 32 vCPUs (AMD EPYC).", "RPBE relaxation and search for lower states of the perfect supercell, in the DFT code (128 atoms): 76 s on 32 vCPUs (AMD EPYC).", "RPBE relaxation and search for lower states, in the DFT code (128 atoms): 122 s on 32 vCPUs (AMD EPYC)."]}